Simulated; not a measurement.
{"formula": "ScOBr", "space_group": "Pmmn", "property": "large polarons", "method": {"name": "r²SCAN+rVV10, by Fröhlich's model and Feynman's solution of it, from the band masses, the Born charges and the vibrations at Γ, with the response to a field in r²SCAN", "program": "dft", "known_error": "In our tests on six simple semiconductors and halides, the electrons' coupling lay within 20% of the value that follows from measurements in five (listed by Devreese, arXiv:cond-mat/0004497) and was half of it in CuCl (whose measured phonon we took from memory), and holes, edges of d or f bands and compounds of Pb, Bi or Po weren't tested."}, "notes": ["Spin–orbit coupling is left out. Where an edge is made of the levels of Br, other than s levels, it can change that carrier's mass severalfold, and the other values change with the mass.", "Masses are in electron masses, at the polar phonons' energy from each band edge, and α is the Fröhlich coupling. The model leaves out short-range forces, which can trap a carrier whatever its α.", "Here k is in the reciprocal vectors of the cell that is given.", "The remaining notes are on the crystal's structure and ground state.", "The gap in r²SCAN+rVV10 is typically 20 to 30% too narrow, by our tests."], "caution": "The crystal's structure or ground state is in some doubt; see the notes after the results.", "values": {"electron_frohlich_coupling": null, "electron_polaron_binding_meV": null, "electron_polaron_mass_m_e": null, "hole_frohlich_coupling": 3.64, "hole_polaron_binding_meV": 213, "hole_polaron_mass_m_e": null, "mean_longitudinal_polar_phonon_meV": 56}, "structure": {"origin_choice": 2, "cell": {"a": 3.547, "b": 3.936, "c": 8.656}, "sites": [["Sc", "2a", 0.25, 0.25, 0.1066], ["O", "2b", 0.25, 0.75, 0.0319], ["Br", "2b", 0.25, 0.75, 0.6654]], "relaxed_in": "r²SCAN+rVV10", "starting_structure": "a measured one from the Crystallography Open Database"}, "ground_state": {"method": "r²SCAN+rVV10", "program": "dft", "energy_above_hull_meV_per_atom": 0, "magnetic_order": "none"}, "notes_on_the_results": {"notes": ["ε∞ is 3.82 and ε₀ is 8.85, and 1/ε∞ − 1/ε₀, as a mean over directions, is 0.143. The longitudinal polar modes that screen most lie between 21 and 77 meV. One mean stands for them only roughly.", "Electrons, at Γ: by our interpolation, one of their bands is flat, or curves the other way, in some direction, so no mass is given, and the model isn't applied.", "Holes, at a point near k = (0.41, 0, 0): the conductivity mass is 1.8, and α uses ⟨√m⟩² = 2.8. Summed over the polar modes, α is 3.64, and with a mean phonon of 56 meV the length √(ħ/2mω) is 4.9 Å. The polaron is bound by 213 meV, and its mass is 7.7. With the band's anisotropy, the coupling adds to the polaron's mass, to first order, as α = 6.07 would in a round band. By direction and band, the masses run from about 0.68 to 34 or more, so one mass stands for them only roughly. The polaron's mass counts as no value, since at so strong a coupling it rises steeply with any error in α, and the carrier may trap itself. Another valley at Γ, 0.09 eV further from the gap, is left out.", "Each band within 0.12 eV of an edge is calculated out to 0.4 Å⁻¹ from it, and interpolated smoothly between the calculated directions. The conductivity mass is from the carriers' mean squared speed in those bands, by Boltzmann's weights. Their kT is set to two fifths of the phonons' energy, so that a parabolic band's current would be carried at that energy.", "For the coupling and the range of masses, a band is taken as a parabola in each direction, which understates α and the polaron's mass where it flattens further out. Where it doesn't reach the phonons' energy, the parabola is fitted where it comes nearest to that, and is rough. In the coupling, a split-off band counts by its Boltzmann factor at 300 K, or is left out if it's over 0.04 eV away and flat in some direction. A polaron's mass is the conductivity mass times the factor that Feynman's whole solution gives for the ellipsoid that best fits its band.", "The remaining notes are on the crystal's structure and ground state.", "Learned potentials relaxed some other structures of this formula and put them higher, and DFT didn't calculate them, so one may still be lower."]}, "run_times": {"this_property": ["r²SCAN+rVV10 finite-difference Γ-point phonons with their ground state (6 atoms, 80 k-points): 15 s on 16 vCPUs (Intel Xeon).", "r²SCAN DFPT permittivity and Born charges with their ground state (6 atoms, 80 k-points, further k-points of its own for the field's response): 20 s on 4 vCPUs (AMD EPYC).", "r²SCAN+rVV10 single point with band energies, 5 runs (6 atoms, 80 k-points): from 3 s (bands at 1 k-point) to 5 s (bands at 99 k-points) on 4 vCPUs (AMD EPYC), summing to 21 s.", "r²SCAN+rVV10 single point with band energies (6 atoms, 80 k-points, bands at 169 k-points): 10 s on 4 vCPUs (Intel Xeon).", "Together these used 7.4 vCPU-minutes."]}}